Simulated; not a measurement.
{"what": "The passage of one W atom through graphene with a divacancy whose 4 rim atoms are replaced by N.", "series": ["Metals through graphene with a divacancy whose 4 rim atoms are replaced by N (the metal changes)", "W through openings in graphene (the opening changes)"], "method": "Plane-wave PAW DFT in our DFT code, with a smooth cutoff about 510 eV, Gaussian smearing of 0.05 eV, a dipole correction and a search for lower electronic states at each minimum and top. Structures, and every value that names no other method, are from r²SCAN+rVV10 on a shifted 2×2 k-mesh, at its own lattice constant. The values of HSE06+rVV10, rev-vdW-DF2, RPBE are single points at those structures, and not their own minima or saddles. HSE06's rVV10 has our DFT code's own fitted damping. RPBE has no dispersion. Each value under energies includes the change that r²SCAN+rVV10 gave on a shifted 4×4 k-mesh. The periodic cell is neutral, with one guest, and the sheet free-standing, with no substrate, metal film or field. Energies are static, with no zero-point or thermal terms, and with collinear spin and no spin–orbit coupling.", "search": "The learned potential PET-MAD-S 1.6 proposed the structures: it dropped the atom on up to ten spots of each face (or of one, where they're alike) and put it at 16 random places in the sheet, all within 2.5 Å of the defect's middle, and relaxed 1 way through, of which 1 had its minima relaxed in DFT. The minima and tops given here were then relaxed in r²SCAN+rVV10, with every atom free and the cell fixed, the tops by a climbing elastic band. The atom was also dropped into the widest channel in r²SCAN+rVV10 itself. The path is the lowest over all those hops, which may be joined through copies by symmetry. Hops that looked far lower than the highest weren't climbed. No path was tried on which the atom stays behind in place of one of the sheet's, so a lower route may exist. The landings and the path were chosen on the coarser k-mesh. In choosing the deepest minimum, one more within 0.15 eV of the lowest was also compared on the finer one.", "lab_check": "The barriers are unchecked, as we found no measured one for a metal's passage through a known opening. Against related measurements, mostly on supported sheets or bulk crystals, r²SCAN+rVV10 missed two of our marks. Taking a top under the free atom's energy plus 0.3 eV as passable, it gave 4 of 5 reported outcomes (3 of them inferred with DFT's help), but not the only one that was blocked, Au at bilayer silica. For K on graphene it gave a binding 46% (0.46 eV) stronger, and a height just over 7% lower, than those on graphite, against marks of 25% and 7%. It met our marks on 6 bond lengths in graphene's holes (1.2% off on average; 4 are EXAFS fits of N-doped carbon powders) and on adatoms' sites and magnetism (5 of 6 right, but not Co's site).", "known_errors": "The search can miss a lower path or minimum. A second one, with other random starts and twice the effort, moved 5 of 58 random cases' barriers by over 0.1 eV: one down by 0.4 eV (53%), and four up by 8 to 14%. Another learned potential led DFT to a barrier over 0.1 eV lower in 2 of 27 (by 4 to 5%), and to such a deeper minimum in 1 of 28 (by 7% of its binding). Cells about twice as large moved 10 barriers by 0.05 eV on average (1.5% of their mean, but 45% of the smallest), and their binding energies by up to 7%, though the cases that depend most on the k-mesh weren't among them. In 4 cases VASP, on the same structures, differed by up to 0.02 eV in the barrier (at most 8%) and up to 0.13 eV in the binding energy (29% of that one).", "definitions": "A minimum counts if the guest has pulled none of the sheet's atoms from its place and lies within 3.3 Å of the defect's axis, or else only where no other was found. A landing is the lowest such one that an atom dropped from that side relaxed into, which can lie within the sheet, or at which the proposed paths stopped at over 0.5 Å from the middle on that side, if the way from there has the same top. A barrier is the path's top over that landing, so it leaves out the energy to get away again afterwards. The binding energy is the free atom's and the empty sheet's, less that of the deepest minimum that counts, which needn't lie on the path. A height is over the sheet's middle plane, as that lies about the atom. The solid metal is bcc W.", "empty_sheet": {"cell": "C66N4", "unstrained_lattice_constant_A": 2.455, "faces_are_alike": true, "widest_straight_channel_radius_to_the_nuclei_A": 1.92, "buckling_A": 0.3, "cell_moment_muB": {"r²SCAN+rVV10": 0.0, "HSE06+rVV10": 0.0, "rev-vdW-DF2": 0.0, "RPBE": 0.0}, "work_function_of_the_upper_face_eV": 4.51, "about": "This is the lowest form that was found from starts near the plain cut. One whose atoms have hopped to other sites could be lower.", "largest_move_as_the_opening_relaxed_A": 0.17}, "free_atom_moment_muB": {"r²SCAN+rVV10": 6.0, "HSE06+rVV10": 6.0, "rev-vdW-DF2": 6.0, "RPBE": 6.0}, "outcome": "In r²SCAN+rVV10 the opening holds the atom 7.0 eV more tightly than the perfect sheet does, so getting away costs more than passing.", "energies": {"barrier_from_above_eV": {"r²SCAN+rVV10": 0.41, "HSE06+rVV10": 0.29, "rev-vdW-DF2": 0.56, "RPBE": 0.67}, "binding_energy_eV": {"r²SCAN+rVV10": 7.61, "HSE06+rVV10": 7.58, "rev-vdW-DF2": 7.87, "RPBE": 6.52}, "top_over_the_free_atom_eV": {"r²SCAN+rVV10": -7.2, "HSE06+rVV10": -7.29, "rev-vdW-DF2": -7.31, "RPBE": -5.85}, "deepest_minimum_over_the_solid_metal_eV": {"r²SCAN+rVV10": 0.75}, "top_over_the_solid_metal_eV": {"r²SCAN+rVV10": 1.16}, "deepest_minimum_over_an_adatom_on_the_perfect_sheet_eV": {"r²SCAN+rVV10": -7.02, "HSE06+rVV10": -7.02, "rev-vdW-DF2": -7.19, "RPBE": -6.47}, "top_over_an_adatom_on_the_perfect_sheet_eV": {"r²SCAN+rVV10": -6.61, "HSE06+rVV10": -6.74, "rev-vdW-DF2": -6.63, "RPBE": -5.8}}, "agreement": {"barrier_from_above": "The 4 functionals span 0.38 eV (93% of r²SCAN+rVV10's value), and agree on the sign.", "binding_energy": "The 4 functionals span 1.35 eV (18% of r²SCAN+rVV10's value), and agree on the sign.", "top_over_the_free_atom": "The 4 functionals span 1.46 eV (20% of r²SCAN+rVV10's value), and agree on the sign."}, "rates": {"about": "log₁₀ of the passages a second of an atom at the upper landing, by Arrhenius's law with an assumed, and not calculated, attempt frequency of 10¹³ per second. It leaves out getting away on the far side, and the atom's leaving by easier ways.", "at_100_C": {"r²SCAN+rVV10": 7.5, "HSE06+rVV10": 9.1, "rev-vdW-DF2": 5.4, "RPBE": 4.0, "spread_in_decades": 5.1}, "at_400_C": {"r²SCAN+rVV10": 9.9, "HSE06+rVV10": 10.8, "rev-vdW-DF2": 8.8, "RPBE": 8.0, "spread_in_decades": 2.8}}, "landing_from_above": {"height_A": 0.66, "nearest_neighbours_A": {"N": [2.0, 2.0, 2.0, 2.0]}, "guest_hirshfeld_moment_muB": 2.02, "guest_bader_charge_e": 1.78, "largest_move_of_a_sheet_atom_A": 0.53, "cell_moment_muB": {"r²SCAN+rVV10": 2.0, "HSE06+rVV10": 2.0, "rev-vdW-DF2": 2.0, "RPBE": 2.0}, "about_the_moments": "On the finer k-mesh r²SCAN+rVV10 gives the cell 2.29 μB, so these moments, and the splitting of any levels, come partly from the coarser one.", "work_function_of_the_upper_face_eV": 3.9}, "top_of_the_path": {"height_A": -0.0, "nearest_neighbours_A": {"N": [1.97, 1.97, 1.97, 1.97]}, "guest_hirshfeld_moment_muB": 2.01, "guest_bader_charge_e": 1.82, "largest_move_of_a_sheet_atom_A": 0.3, "cell_moment_muB": {"r²SCAN+rVV10": 2.0, "HSE06+rVV10": 2.0, "rev-vdW-DF2": 2.0, "RPBE": 2.0}, "about_the_moments": "On the finer k-mesh r²SCAN+rVV10 gives the cell 2.25 μB, so these moments, and the splitting of any levels, come partly from the coarser one.", "work_function_of_the_upper_face_eV": 3.98, "energy_of_bending_the_sheet_alone_eV": 1.29}, "path": {"about": "From above to below, in r²SCAN+rVV10, without the finer mesh. Energies count from the landing from above, and the images' include the smearing's entropy.", "steps": [{"minimum_eV": 0.0, "height_A": 0.66, "nearest_neighbours_A": {"N": [2.0, 2.0, 2.0, 2.0]}}, {"hop": "climbed", "top_eV": 0.41, "images_height_A": [0.66, 0.59, -0.0, -0.6, -0.66], "images_eV": [0.0, 0.08, 0.41, 0.08, 0.0], "images_cell_moment_muB": [2.0, 2.0, 2.0, 2.0, 2.0]}, {"minimum_eV": 0.0, "height_A": -0.66, "nearest_neighbours_A": {"N": [2.0, 2.0, 2.0, 2.0]}}], "crosses_this_far_from_the_axis_A": 0.0}, "structures": {"about": "Cartesian positions in Å, from r²SCAN+rVV10, of the guest and of 24 of the sheet's atoms about its way.", "cell": [[14.728, 0.0, 0.0], [-7.364, 12.755, 0.0], [0.0, 0.0, 14.0]], "empty": ["C -1.75 2.47 -0.07", "N -0.57 1.83 -0.15", "C -1.82 3.90 -0.04", "C 1.82 -3.90 0.04", "N 0.57 -1.83 0.15", "C 1.75 -2.47 0.06", "N 1.87 0.43 -0.15", "C 3.02 -0.27 -0.07", "C 0.58 2.49 -0.12", "C 1.87 1.75 -0.12", "C -0.60 4.62 -0.04", "C 0.62 3.91 -0.06", "C 2.99 -1.72 0.00", "C 4.29 0.38 -0.04", "C 3.08 2.50 -0.06", "C -4.29 -0.38 0.04", "C -3.08 -2.50 0.06", "C -3.02 0.27 0.06", "N -1.87 -0.43 0.15", "C -2.99 1.72 0.00", "C -0.62 -3.91 0.06", "C 0.60 -4.62 0.04", "C -1.87 -1.75 0.12", "C -0.58 -2.49 0.12"], "landing_from_above": ["W 0.00 0.00 0.87", "C -1.77 2.48 0.19", "N -0.52 1.86 0.37", "C -1.81 3.89 0.05", "C 1.81 -3.89 0.05", "N 0.52 -1.86 0.38", "C 1.77 -2.48 0.19", "N 1.87 0.48 0.37", "C 3.03 -0.29 0.19", "C 0.66 2.56 0.13", "C 1.89 1.86 0.13", "C -0.60 4.63 -0.02", "C 0.64 3.94 -0.02", "C 2.98 -1.72 0.17", "C 4.27 0.38 0.05", "C 3.10 2.53 -0.02", "C -4.27 -0.38 0.05", "C -3.10 -2.53 -0.02", "C -3.03 0.29 0.19", "N -1.87 -0.48 0.38", "C -2.98 1.72 0.17", "C -0.64 -3.94 -0.02", "C 0.60 -4.63 -0.01", "C -1.89 -1.86 0.14", "C -0.66 -2.56 0.14"], "top_of_the_path": ["W 0.00 0.00 0.00", "C -1.78 2.50 0.07", "N -0.54 1.89 0.12", "C -1.82 3.91 0.07", "C 1.82 -3.91 -0.07", "N 0.54 -1.89 -0.12", "C 1.78 -2.50 -0.07", "N 1.90 0.47 0.12", "C 3.05 -0.29 0.07", "C 0.67 2.58 0.15", "C 1.90 1.87 0.15", "C -0.60 4.64 0.09", "C 0.65 3.96 0.12", "C 2.99 -1.73 0.00", "C 4.29 0.38 0.07", "C 3.11 2.54 0.12", "C -4.29 -0.38 -0.07", "C -3.11 -2.54 -0.12", "C -3.05 0.29 -0.07", "N -1.90 -0.47 -0.12", "C -2.99 1.73 0.00", "C -0.65 -3.96 -0.12", "C 0.60 -4.64 -0.09", "C -1.90 -1.87 -0.15", "C -0.67 -2.58 -0.15"]}, "run_times": ["relaxation with r²SCAN+rVV10 in our DFT code (2 atoms): 4 s on 8 vCPUs (AMD EPYC).", "starting structures, relaxed by the learned potential PET-MAD-S 1.6 (70 atoms): 80 s on 4 vCPUs (AMD EPYC).", "r²SCAN+rVV10 relaxations in our DFT code, with searches for lower electronic states, 7 runs (70 to 71 atoms): 123 to 422 s each on 16 vCPUs (AMD EPYC).", "a search for resting places and paths, by the learned potential PET-MAD-S 1.6 (71 atoms): 135 s on 8 vCPUs (Intel Xeon).", "r²SCAN+rVV10 climbing elastic band in our DFT code, with a search for lower electronic states at its top, 2 runs (71 atoms): 974 to 1,036 s each on 16 vCPUs (Intel Xeon).", "single points in our DFT code, with searches for lower electronic states, by r²SCAN+rVV10, rev-vdW-DF2, RPBE, 5 runs (1 to 71 atoms): 49 to 600 s each on 16 vCPUs (AMD EPYC, Intel Xeon 6975P-C).", "HSE06+rVV10 single point in our DFT code, started from r²SCAN+rVV10's, with searches for lower electronic states, 4 runs (1 to 71 atoms): 19 to 43 s each on one H200.", "single points in our DFT code, with searches for lower electronic states, by r²SCAN+rVV10 (70 atoms): 147 s on 16 vCPUs (AMD EPYC).", "r²SCAN+rVV10 relaxation of the solid metal in our DFT code (1 atoms): 9 s on 8 vCPUs (AMD EPYC)."]}